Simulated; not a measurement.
{"formula": "Ba2ZrTiO6", "space_group": "Fm-3m", "property": "infrared spectrum", "method": {"name": "r²SCAN, from the harmonic vibrations at Γ and the Born charges", "program": "dft", "known_error": "In our tests of r²SCAN on 200 measured infrared and Raman lines of 41 crystals, half of the frequencies were within 1.6% and nine in ten within 7%, soft ones worst, but no intensity was compared with a measurement."}, "notes": ["By symmetry, the optical modes are A1g + Eg + 2T2g, seen in Raman spectra alone; 4T1u, seen in infrared spectra alone; and T1g + T2u, seen in neither.", "The lines are at their harmonic, transverse frequencies. Stability away from Γ wasn't calculated. Intensities are areas, averaged over directions and for a mole of the formula as it's written. A relative one has the largest as 100, and is null where symmetry forbids the line. Only the main shares of the kinetic energy are given. A line with no motion named may still stretch bonds.", "The remaining notes are on the crystal's structure and ground state.", "The gap in r²SCAN is typically 20 to 30% too narrow, by our tests."], "structure": {"cell": {"a": 8.191}, "sites": [["Ba", "8c", 0.25, 0.25, 0.25], ["Zr", "4a", 0, 0, 0], ["Ti", "4b", 0.5, 0.5, 0.5], ["O", "24e", 0.2573, 0, 0]], "relaxed_in": "r²SCAN", "starting_structure": "a calculated one from the Open Quantum Materials Database"}, "values": {"infrared_active_lines": 4, "strongest_line_cm-1": 121, "its_intensity_km_per_mol": 14052, "total_intensity_km_per_mol": 17142, "highest_polar_longitudinal_frequency_cm-1": 681, "lines": [{"frequency_cm-1": 120, "symmetry": "T2g", "relative_intensity": null, "raman_active": true, "kinetic_energy": "Ba 100%"}, {"frequency_cm-1": 121, "symmetry": "T1u", "relative_intensity": 100, "raman_active": false, "kinetic_energy": "O 80%"}, {"frequency_cm-1": 132, "symmetry": "T1g", "relative_intensity": null, "raman_active": false, "kinetic_energy": "O 100%"}, {"frequency_cm-1": 152, "symmetry": "T1u", "relative_intensity": 7, "raman_active": false, "kinetic_energy": "Zr 40%, Ba 37%, Ti 21%"}, {"frequency_cm-1": 252, "symmetry": "T2u", "relative_intensity": null, "raman_active": false, "kinetic_energy": "O 100%"}, {"frequency_cm-1": 348, "symmetry": "T1u", "relative_intensity": 4, "raman_active": false, "kinetic_energy": "Ti 60%, Zr 35%"}, {"frequency_cm-1": 404, "symmetry": "T2g", "relative_intensity": null, "raman_active": true, "kinetic_energy": "O 100%"}, {"frequency_cm-1": 457, "symmetry": "Eg", "relative_intensity": null, "raman_active": true, "kinetic_energy": "O 100%", "motion": "stretches Zr–O and Ti–O"}, {"frequency_cm-1": 478, "symmetry": "T1u", "relative_intensity": 11, "raman_active": false, "kinetic_energy": "O 95%", "motion": "stretches Zr–O"}, {"frequency_cm-1": 779, "symmetry": "A1g", "relative_intensity": null, "raman_active": true, "kinetic_energy": "O 100%", "motion": "stretches Zr–O and Ti–O"}]}, "ground_state": {"method": "r²SCAN", "program": "dft", "energy_above_hull_meV_per_atom": 1, "magnetic_order": "none"}, "notes_on_the_results": {"notes": ["The Born charges, as means over directions and each element's atoms, are 2.73 for Ba, 6.61 for Zr, 6.48 for Ti and −3.09 for O. A flat surface's strongest phonon polariton, at which the permittivity is −1, lies at 634 cm⁻¹."]}, "run_times": {"this_property": ["r²SCAN DFPT Γ-point phonons, permittivity and Born charges with their ground state (10 atoms, 5×5×5 k-mesh, 5×5×5 k-mesh for the density and further k-points of its own for the field's response): 14 s on 16 vCPUs (AMD EPYC)."]}}